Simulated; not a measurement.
{"formula": "K2TbDySe4", "space_group": "P2/m", "property": "refractive index and optical absorption", "method": {"name": "r²SCAN+rVV10 by independent particles, moved to HSE06's gap, without excitons, local fields, phonons or spin–orbit coupling", "program": "our DFT code", "known_error": "We have no test with 4f electrons held in the core, and in our tests on 54 other crystals with direct gaps over 1.2 eV, it missed the refractive index measured below the gap by 3% on average."}, "notes": ["The 4f electrons of Tb and Dy are held in the core, so every transition from or to them is missing, and the real crystal can absorb light below these onsets.", "The onsets share the error of HSE06's gap. In our tests on six semiconductors with 4f electrons in the core, HSE06's gap was narrower than the measured one, mostly an edge of absorption, by 0.35 eV on average and by up to 0.6.", "The remaining notes are on the crystal's structure and ground state.", "Tb and Dy are calculated as trivalent, with their 4f electrons held in the core, so those moments and levels are left out. Their PAW files are pslibrary's, regenerated with an added f projector that was set by agreement with VASP.", "The gap in r²SCAN+rVV10 is usually too narrow, but the 4f levels that are left out, above all Pr's and Tb's, can really lie inside a wide gap, and make the real one narrower still."], "values": {"refractive_index_at_long_wavelengths": 2.29, "electronic_permittivity": 5.23, "refractive_index_at_589_nm": 2.43, "refractive_index_at_589_nm_by_polarisation": {"perpendicular to the ab plane": 2.32, "along b": 2.49, "along a": 2.49}, "birefringence_at_long_wavelengths": 0.127, "birefringence_at_589_nm": 0.176, "abbe_number": null, "onset_of_direct_absorption_at_1_per_μm_eV": 3.46, "onset_above_band_gap_eV": 0.77, "onset_of_direct_absorption_at_10_per_μm_eV": 3.57, "direct_absorption_at_589_nm_per_μm": 0, "efficiency_of_an_ideal_solar_cell_0.5_μm_thick_by_direct_absorption_percent": 1.1}, "structure": {"cell": {"a": 7.233, "b": 4.174, "c": 7.929, "beta": 107.7}, "sites": [["K", "1a", 0, 0, 0], ["K", "1e", 0.5, 0.5, 0], ["Tb", "1f", 0, 0.5, 0.5], ["Dy", "1g", 0.5, 0, 0.5], ["Se", "2m", 0.2372, 0, 0.7083], ["Se", "2n", 0.265, 0.5, 0.2922]], "relaxed_in": "r²SCAN+rVV10", "starting_structure": "a calculated one from the Alexandria database"}, "ground_state": {"method": "r²SCAN+rVV10", "program": "our DFT code", "energy_above_hull_meV_per_atom": 0, "magnetic_order_without_4f_moments": "none"}, "notes_on_the_results": {"notes": ["Every transition is moved up by 0.47 eV, which makes the least direct gap 2.69 eV, as in HSE06. That is also its band gap.", "The transition across r²SCAN+rVV10's least direct gap, at Γ, is forbidden or nearly so: its Kane energy 2|p|²/m is under 0.01 eV. The first transition at that point whose mean Kane energy is 1 eV or more lies 0.79 eV higher.", "Direct absorption that is under 1 per μm, but can still matter in a thick piece, begins at the least direct gap of 2.69 eV.", "Some polarisation reaches 1 per μm at 3.45 eV, and at 3.54 eV all of them do, a spread of 0.09 eV. The first polarisation lies along b and the last perpendicular to the ab plane, 90° apart.", "Up to 10 eV, the mean ε₂, smoothed by 0.1 eV, has peaks of 9.4 at 4.0 eV, 8.0 at 6.7 eV and 8.3 at 7.6 eV.", "The mean index rises by 0.1308 from 656 to 486 nm, for an Abbe number of 11.0, which doesn't count, since the crystal absorbs at or near those wavelengths.", "Sunlight (AM1.5G) offers 4.1 mA/cm² above the band gap of 2.69 eV, of which a film 500 nm thick on a mirror, with no reflection at its front, absorbs 0.5. With only the radiative loss of a perfect absorber with that gap, a film's efficiency would be 1.1%."]}, "run_times": {"this_property": ["Our DFT code, HSE06 single point with band energies (8 atoms, 48 k-points, bands at 3 k-points): 1.7 min on 16 vCPUs (Intel Xeon).", "Our DFT code, r²SCAN+rVV10 single point with independent-particle optics (8 atoms, 80 k-points, 103 bands, k·p interpolation between the k-points): 92 s on 4 vCPUs (Intel Xeon).", "Our DFT code, r²SCAN+rVV10 single point with independent-particle optics (8 atoms, 80 k-points, 1 k-point for the optics, 26 empty bands): 31 s on 4 vCPUs (Intel Xeon).", "Together these used 35 vCPU-minutes."]}}